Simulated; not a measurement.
{"formula": "Li2PbSnSeS3", "space_group": "Cm", "property": "effective masses", "method": {"name": "r²SCAN without spin–orbit coupling or phonons, as the bare bands' conductivity masses, averaged over each edge's carriers at 300 K", "program": "The DFT code and BoltzTraP2 26.3.1", "known_error": "Without spin–orbit coupling, masses in compounds of Tl, Pb, Bi, Po or At can be far off, and in our tests on two lead chalcogenides were about four times the measured ones or more."}, "notes": ["A carrier's mass is the harmonic mean over directions.", "The distance to the next band is the least at one k-point, among the states within 0.1 eV of the edge.", "Spin–orbit coupling on its heavy atoms can change the masses markedly.", "Coordinates of k are in the reciprocal axes of the conventional cell.", "The remaining notes are on the crystal's structure and ground state.", "The gap in r²SCAN is typically 20 to 30% too narrow, by our tests.", "With spin–orbit coupling a gap in r²SCAN is usually too narrow, so it needn't be nearer the real one than the gap without."], "structure": {"cell": {"a": 8.304, "b": 9.458, "c": 6.296, "beta": 130.67}, "sites": [["Li", "4b", 0, 0.2403, 0], ["Pb", "2a", 0.4998, 0, 0.4557], ["Sn", "2a", 0.0219, 0, 0.5176], ["Se", "2a", 0.6308, 0, 0.0935], ["S", "2a", 0.0732, 0, 0.9411], ["S", "4b", 0.1764, 0.2103, 0.5046]], "relaxed_in": "r²SCAN", "starting_structure": "a calculated one from the Open Quantum Materials Database"}, "values": {"electron_mass_mₑ": 0.55, "electron_masses_by_direction_mₑ": {"at 2° from the normal to the bc plane": 0.29, "along b": 0.73, "at 2° from c": 1.5}, "electron_density_of_states_mass_mₑ": 1.1, "effective_density_of_conduction_states_at_300_K_per_cm3": 2.8e+19, "conduction_bottom_at": "near k = (0.61, 0, −0.03)", "distance_to_the_next_conduction_band_eV": 0.72, "hole_mass_mₑ": 0.72, "hole_masses_by_direction_mₑ": {"at 17° from c": 0.46, "along b": 0.71, "at 17° from the normal to the bc plane": 1.8}, "hole_density_of_states_mass_mₑ": 2.6, "effective_density_of_valence_states_at_300_K_per_cm3": 1e+20, "valence_top_at": "zone-boundary point k = (0.5, 0.5, −0.5)", "distance_to_the_next_valence_band_eV": 0.19}, "ground_state": {"method": "r²SCAN", "program": "dft", "energy_above_hull_meV_per_atom": 34, "magnetic_order": "none"}, "run_times": {"this_property": ["r²SCAN single point with band energies, 2 runs (8 atoms, 60 k-points): 10 s (bands at 1 k-point) and 36 s (bands at 88 k-points) on 4 vCPUs (Intel Xeon).", "r²SCAN single point with band energies, 4 runs (8 atoms, 60 k-points): from 11 s (bands at 253 k-points) to 21 s (bands at 320 k-points) on 16 vCPUs (Intel Xeon), summing to 60 s.", "BoltzTraP2, band interpolation and Boltzmann transport (8 atoms, 3 bands, 592 irreducible k-points): 8 s on 4 vCPUs (AMD EPYC).", "Together these used 20 vCPU-minutes."]}}